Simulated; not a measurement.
{"formula": "CsPu3O9", "space_group": "P-1", "property": "relaxed structure and formation energy", "method": {"name": "r²SCAN+U (U = 1 eV on Pu)", "program": "dft", "known_error": "On 18 oxides and halides of Np and Pu in our tests, each left out of the fit of its elements' energies, it missed measured formation enthalpies by 0.04 eV per atom on average, but, partly against estimated enthalpies, it put some halides 0.05 to 0.27 too low."}, "notes": ["A learned potential took the relaxation's first steps, and DFT finished it. No distortion of lower symmetry was looked for, except any that an order of spins or orbitals brings, so the crystal may be unstable against one.", "The values with spin–orbit coupling rest on a further run, with no atom moved and the spins started along c. All the others leave it out.", "The hull is built from a list of measured and predicted phases of these elements, in the same method. Most of those were relaxed by a learned potential and then loosely by DFT, which in a few left the potential's cell as it was.", "The energies of the metals with a U, and of O₂, F₂ and Cl₂, each have a shift that is fitted to measured formation enthalpies.", "The density takes Pu's mass number as 244.", "A label such as Pu1 counts that element's sites, in the structure's order.", "The formation energy is relative to bcc Cs, Pu's fitted energy and O₂'s fitted energy.", "The moments on plutonium are the spins alone, without the orbital moment, which opposes the spin and is usually as large or larger. The real moments on plutonium, and their order, may be quite different, or they may vanish.", "Plutonium has no stable isotope, so this crystal is radioactive.", "The formation energy isn't corrected for spin–orbit coupling.", "In our tests on NpO₂ and PuO₂, the gap in r²SCAN+U was 0.9 to 1.4 eV too narrow (against the measured gaps in McCleskey et al., J. Appl. Phys. 113, 013515, 2013).", "With spin–orbit coupling a gap in r²SCAN+U is usually too narrow, so it needn't be nearer the real one than the gap without.", "r²SCAN+U can choose the wrong magnetic order, or give one to a crystal that really has none.", "With a U, an order of the f orbitals can distort a crystal far more than it really does."], "caution": "Some of these results are doubtful; see the notes after them.", "values": {"formation_energy_eV_per_atom": -2.662, "energy_above_hull_meV_per_atom": 91, "band_gap_eV": 0.99, "gap_is_direct": true, "least_direct_gap_eV": 0.99, "density_g_per_cm3": 7.49, "volume_Å3_per_atom": 17.22, "magnetic_order": "ferromagnetic", "kind_of_order_is_decided_in_this_method": true, "net_moment_μB_per_formula_unit": 7.0, "band_gap_with_spin_orbit_eV": 0.87, "dimensions_of_bonding": 3, "is_polar": false, "nearest_neighbours_Å": {"Pu–O": 1.86, "Cs–O": 3.3}, "neighbours": {"Cs": "15 O at 3.30 to 3.86 Å [1 more O at 4.18 Å]", "Pu1, Pu4 and Pu6": "6 O (4 at 1.86 to 2.03 and 2 at 2.34 to 2.38 Å) [PuO₆ octahedron, uneven bonds, angles 86 to 94°]", "Pu2": "6 O (2 at 1.87, 2 at 2.17 and 2 at 2.18 Å, the nearest two 180° apart) [PuO₆ octahedron, uneven bonds, angles 87 to 93°]", "Pu3 and Pu5": "6 O (2 at 1.86 to 1.88 and 4 at 2.23 to 2.35 Å, the nearest two 180° apart) [PuO₆ octahedron, uneven bonds, angles 85 to 95°]", "O1": "2 Pu at 2.03 and 2.17 Å (151° apart) and 1 Cs at 3.86 Å", "O2 and O9": "2 Pu (1 at 1.86 to 1.92 and 1 at 2.30 to 2.35 Å) (149 to 150° apart) and 1 Cs at 3.36 to 3.37 Å", "O3 and O5": "2 Pu (1 at 1.87 to 1.88 and 1 at 2.34 to 2.35 Å) (140 to 142° apart) and 2 Cs (1 at 3.30 to 3.34 and 1 at 3.70 to 3.84 Å)", "O4": "2 Pu at 2.03 and 2.18 Å (142° apart) and 2 Cs at 3.44 and 3.56 Å", "O6, O7 and O8": "2 Pu (1 at 1.86 to 1.98 and 1 at 2.23 to 2.38 Å) (138 to 143° apart) and 2 Cs at 3.34 to 3.74 Å"}, "shortest_distances_of_other_pairs_Å": {"Pu–Pu": 3.97}, "lowest_mixture_of_other_formulas": [{"formula": "PuO2", "space_group": "Fm-3m", "share_of_atoms": 0.462, "formation_energy_eV_per_atom": -3.613, "structure_is_from": "the Materials Project"}, {"formula": "CsPuO4", "space_group": "P2_1/c", "share_of_atoms": 0.462, "formation_energy_eV_per_atom": -2.352, "structure_is_by_analogy": true}, {"formula": "O2", "share_of_atoms": 0.077}], "energy_above_that_mixture_meV_per_atom": 91}, "structure": {"cell": {"a": 7.939, "b": 7.98, "c": 8.137, "alpha": 89.66, "beta": 87.97, "gamma": 60.35}, "sites": [["Cs", "2i", 0.4937, 0.4936, 0.2484], ["Pu", "1a", 0, 0, 0], ["Pu", "1b", 0, 0, 0.5], ["Pu", "1c", 0, 0.5, 0], ["Pu", "1d", 0.5, 0, 0], ["Pu", "1f", 0.5, 0, 0.5], ["Pu", "1g", 0, 0.5, 0.5], ["O", "2i", 0.0559, 0.016, 0.7564], ["O", "2i", 0.073, 0.4892, 0.2788], ["O", "2i", 0.0894, 0.6759, 0.9622], ["O", "2i", 0.0894, 0.6958, 0.5328], ["O", "2i", 0.2603, 0.9191, 0.4454], ["O", "2i", 0.2613, 0.9079, 0.0462], ["O", "2i", 0.308, 0.2713, 0.9534], ["O", "2i", 0.3249, 0.2584, 0.5452], ["O", "2i", 0.4847, 0.0764, 0.2263]], "relaxed_in": "r²SCAN+U (U = 1 eV on Pu)", "before_relaxation": {"source": "a calculated one from the Alexandria database", "space_group": "P6/mmm", "cell": {"a": 7.99, "c": 4.143}, "sites": [["Cs", "1a", 0, 0, 0], ["Pu", "3g", 0.5, 0, 0.5], ["O", "3f", 0.5, 0, 0], ["O", "6m", 0.2063, 0.4126, 0.5]]}}, "notes_on_the_results": {"notes": ["The crystal's relaxation began in space group P6/mmm with 13 atoms in the primitive cell, and didn't keep that symmetry.", "Through its 6 O, each Pu shares corners with 6 Pu (Pu–O–Pu 138 to 151°). That count leaves out Cs.", "Another structure of this formula, one from Alexandria in space group Cmmm, lies 54 meV per atom above the crystal.", "Occupations of the f shells' natural orbitals, out of 1 for each spin, with U = 1 eV on Pu: Pu3, majority 0.99, 0.98, 0.97, 0.59, 0.26, 0.23, 0.10 and minority 0.36, 0.17, 0.16, 0.07, 0.05, 0.03, 0.00; Pu6, majority 0.99, 0.97, 0.58, 0.45, 0.29, 0.20, 0.16 and minority 0.44, 0.29, 0.19, 0.14, 0.13, 0.08, 0.00; Pu4, majority 0.99, 0.98, 0.56, 0.51, 0.27, 0.18, 0.17 and minority 0.37, 0.32, 0.17, 0.14, 0.13, 0.08, 0.00; Pu5, majority 0.99, 0.98, 0.97, 0.60, 0.26, 0.24, 0.07 and minority 0.39, 0.17, 0.16, 0.06, 0.04, 0.03, 0.00. Other sites are left out. These 5f orbitals are found without spin–orbit coupling, which would mix them, so the real states are combinations of them.", "The electrons with a U may settle in several states, and this is the lowest that a search found in this cell. The orbitals with a U have less symmetry than the starting structure, and the atoms were free to follow.", "The band gap is direct, at Γ. Both edges of the gap belong to the majority spin."]}, "run_times": {"relaxation_and_ground_state": ["The learned potential PET-OMat, first guess at the structure, which DFT may not use (13 atoms): 9 s on 4 vCPUs (AMD EPYC).", "r²SCAN+U single point, 11 runs (13 atoms): from 48 s (54 k-points, spin-polarised) to 10 min (48 k-points, spin-polarised) on 4 vCPUs (Intel Xeon), summing to 37 min.", "r²SCAN+U single point, 35 runs (spin-polarised): from 27 s (13 atoms, 96 k-points, light settings) to 15 min (26 atoms, 120 k-points) on 16 vCPUs, summing to 2.9 h.", "r²SCAN+U single point, 2 runs (26 atoms, 120 k-points, spin-polarised): 6.7 to 9.6 min each on 32 vCPUs (Intel Xeon).", "r²SCAN+U search for the lowest filling of the orbitals, 3 runs (spin-polarised, light settings): from 4.3 min (13 atoms, 12 k-points) to 8.0 min (13 atoms, 16 k-points) on 4 vCPUs (Intel Xeon), summing to 20 min.", "r²SCAN+U relaxation, with its SCF unconverged, 13 runs (spin-polarised): from 2.0 min (26 atoms, 3×3×3 k-mesh) to 8.9 min (26 atoms, 48 k-points) on 16 vCPUs, summing to 75 min.", "r²SCAN+U relaxation, 9 runs (spin-polarised): from 5.0 min (13 atoms, 360 k-points, 3 steps) to 1.8 h (13 atoms, 225 k-points, 17 steps) on 16 vCPUs, summing to 4.2 h.", "r²SCAN+U relaxation, 7 runs (26 atoms, 48 k-points, spin-polarised): from 4.5 min (2 steps) to 1.8 h (31 steps) on 32 vCPUs (Intel Xeon), summing to 6.8 h.", "r²SCAN+U relaxation, unconverged (26 atoms, 48 k-points, spin-polarised, 30 steps): 96 min on 32 vCPUs (Intel Xeon).", "r²SCAN+U relaxation, stopped by an error, 2 runs (26 atoms, 48 k-points, spin-polarised, 30 steps): 76 min each on 32 vCPUs (Intel Xeon).", "r²SCAN+U single point, with its SCF unconverged, 2 runs (26 atoms, 120 k-points, spin-polarised): 11 min each on 16 vCPUs (Intel Xeon).", "r²SCAN+U single point with band energies, 3 runs (26 atoms, spin-polarised): from 2.0 min (36 k-points, bands at 14 k-points) to 11 min (120 k-points, bands at 214 k-points) on 16 vCPUs (Intel Xeon), summing to 22 min.", "r²SCAN+U+SOC single point with band energies (26 atoms, 36 k-points, bands at 14 k-points): 43 min on 16 vCPUs (Intel Xeon).", "r²SCAN+U+SOC single point with band energies (26 atoms, 36 k-points, with a search for the band edges over many further k-points): 64 min on 32 vCPUs (Intel Xeon).", "Together these used 553 vCPU-hours."]}}